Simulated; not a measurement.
{"formula": "LaCuAu", "space_group": "P-6m2", "property": "Bader charges", "method": {"name": "r²SCAN, with Bader's analysis of the density", "program": "our DFT code", "known_error": "In our tests on over 100 crystals, our DFT code's and VASP's mean charges of an element differed by 0.01 e in the median, and by about 0.3 e at most, in perchlorates, where our DFT code's match a calculation with all the electrons."}, "notes": ["A Bader charge is not an oxidation state: in a salt it's usually smaller, and in an alloy it also counts how the atoms share the space.", "Our own script averages the atoms' charges, and gives any maximum of the density on a bond between two like atoms of a non-metal or metalloid to those atoms.", "Electrons between the atoms, as in an electride, count as an atom's unless the density has a maximum there.", "The values leave out spin–orbit coupling."], "values": {"mean_charges_e": {"La": 1.58, "Cu": -0.37, "Au": -1.21}, "mean_basin_volumes_Å3": {"La": 22.2, "Cu": 18.4, "Au": 27.2}}, "structure": {"cell": {"a": 4.496, "c": 3.87}, "sites": [["La", "1a", 0, 0, 0], ["Cu", "1d", "1/3", "2/3", 0.5], ["Au", "1f", "2/3", "1/3", 0.5]], "relaxed_in": "r²SCAN", "starting_structure": "a calculated one from the Open Quantum Materials Database"}, "ground_state": {"method": "r²SCAN", "program": "our DFT code", "energy_above_hull_meV_per_atom": 5, "magnetic_order": "none"}, "notes_on_the_results": {"notes": ["The remaining notes are on the crystal's structure and ground state.", "The crystal's relaxation began in space group Imm2 with 6 atoms in the primitive cell, and ended within 0.03 Å of the higher symmetry of space group P-6m2."]}, "run_times": {"this_property": ["Our DFT code, r²SCAN single point with Bader charges (3 atoms, 3,825 k-points): 25 s on 4 vCPUs (AMD EPYC)."]}}